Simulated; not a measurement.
{"formula": "CaY3Ir8", "space_group": "R3m", "property": "optical response and colour of a metal", "method": {"name": "r²SCAN", "program": "dft", "known_error": "In our tests on 21 metals, its reflectance near 633 nm missed the measured one by 4 percentage points in the median, but by 19 to 28 in copper, TiN and AuAl₂, and in an earlier test by 38 in VN."}, "notes": ["The spectrum is that of independent particles, without local fields or spin–orbit coupling. The free electrons' damping isn't calculated, but taken as 0.1 eV. The transitions between bands are smeared by 0.1 eV, and their lifetimes, which would smooth peaks and dips, are left out.", "A reflectance is a flat surface's at normal incidence, and the colour is that of its mirror reflection in daylight. They and ε are means over polarisations. The film is free-standing and has that mean ε, and the sunlight is AM1.5G. The sphere is far smaller than the wavelength, and a value for a range is a mean over photon energy.", "The lowest plasmon is taken as the first energy at which ε₁ rises through zero with an ε₂ under 2, or under 5 if that zero is sharp. The strongest peak of energy loss can lie far higher. Over 8 eV ε₁ often grazes zero, so the plasmon can be many eV wide, and another zero could have counted. Its energy hasn't been tested against measurement."], "structure": {"cell": {"a": 5.328, "c": 26.112}, "sites": [["Ca", "3a", 0, 0, 0], ["Y", "3a", 0, 0, 0.1237], ["Y", "3a", 0, 0, 0.5009], ["Y", "3a", 0, 0, 0.6272], ["Ir", "3a", 0, 0, 0.3131], ["Ir", "3a", 0, 0, 0.8129], ["Ir", "9b", 0.1661, 0.8339, 0.3968], ["Ir", "9b", 0.1671, 0.8329, 0.8958]], "relaxed_in": "r²SCAN", "starting_structure": "a calculated one from the Alexandria database"}, "values": {"unscreened_plasma_energy_of_free_electrons_eV": 3.02, "polarisation_of_plasmon_and_onset": "none, as they are those of the mean ε", "lowest_plasmon_eV": 12.63, "interband_onset_eV": null, "reflectance_percent": {"450 nm": 67, "550 nm": 69, "633 nm": 70, "650 nm": 71}, "permittivity_at_633_nm": {"ε1": -14, "ε2": 36}, "interband_ε2": {"0.5 eV": 68, "0.75 eV": 72, "1 eV": 57, "1.25 eV": 56, "1.5 eV": 49, "2 eV": 34, "3 eV": 15, "5 eV": 5.8}, "plasmonic_quality_−ε1/ε2_at_633_nm": 0.38, "colour_CIELAB": {"L*": 86, "a*": 0, "b*": 2, "C*": 2}, "sunlight_absorbed_by_an_opaque_piece_percent": 33, "daylight_through_a_10_nm_film_percent": 13, "width_of_hyperbolic_range_eV": 0.0, "absorption_of_a_small_sphere_in_water_um2_per_um3": {"400 to 700 nm": 11, "700 to 1350 nm": 2.7}, "mean_interband_ε2_from_800_to_2500_nm": 60}, "ground_state": {"method": "r²SCAN", "program": "dft", "energy_above_hull_meV_per_atom": 0, "magnetic_order": "none"}, "notes_on_the_results": {"notes": ["The mean ε₁ first rises through zero at 0.38 eV, but with an ε₂ of 94 that is too damped to count as a plasmon. The lowest zero that is sharp, or has little loss, is the plasmon at 12.63 eV.", "Up to 8 eV, the mean ε₂ of the transitions between bands has a local peak of 6.9 at 6.4 eV. It is already over 1 at 0.3 eV, the lowest energy that is looked at, so no onset is given. A clear window, in which it stays under 1 just above the plasmon, is looked for only where the plasmon lies under 5 eV.", "The absorption of a small sphere of it in water has no strong, clear peak between 0.5 and 5 eV, but rises to 89 μm² per μm³ by 5 eV. The sphere's plasmon needs ε₁ near −3.5 and a small ε₂.", "From 1.61 eV to 1.66 eV, ε₁ is negative for one polarisation and positive for another. But to count as hyperbolic it has to be larger in size than ε₂ in both, and no such range is 0.05 eV wide. Within that stretch it comes nearest at 1.64 eV, where ε is −0.69 + 49i across c and 0.73 + 48i along c."]}, "run_times": {"this_property": ["r²SCAN single point with independent-particle optics (12 atoms, 256 k-points, 214 bands, k·p interpolation between the k-points): 2.4 min on 4 vCPUs (AMD EPYC)."]}}